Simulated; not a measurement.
{"formula": "YCuZnP2", "space_group": "P3m1", "property": "spontaneous polarisation and its reversal", "method": {"name": "r²SCAN, with a search for a non-polar structure from which the Berry phase could be followed, at 0 K", "program": "The DFT code, with our own scripts for that search", "known_error": "The error of these figures isn't known, since our tests against measurement counted no such run."}, "notes": ["Of three far references that were found, DFT was given only the one that a learned potential, PET-OMat, chose after relaxing each itself. No value here is the potential's.", "References were sought only in the crystal's primitive cell. An antipolar order that needs a larger cell wasn't tried, and could lie far lower, even below the crystal.", "The search can miss a real ferroelectric, as in our tests it did NaNO₂, which reverses by turning its groups."], "caution": "Some of these results are doubtful; see the notes after them.", "structure": {"cell": {"a": 3.954, "c": 6.54}, "sites": [["Y", "1a", 0, 0, 0], ["Cu", "1b", "1/3", "2/3", 0.3443], ["Zn", "1c", "2/3", "1/3", 0.6078], ["P", "1b", "1/3", "2/3", 0.7277], ["P", "1c", "2/3", "1/3", 0.2415]], "relaxed_in": "r²SCAN", "starting_structure": "a calculated one from the Materials Project"}, "values": {"spontaneous_polarisation_μC_per_cm2": null, "switching_barrier_upper_bound_meV_per_atom": null, "polar_well_depth_upper_bound_meV_per_atom": null, "ideal_switching_field_upper_bound_MV_per_cm": null}, "ground_state": {"method": "r²SCAN", "program": "dft", "energy_above_hull_meV_per_atom": 0, "magnetic_order": "none"}, "notes_on_the_results": {"notes": ["This run failed a check, so its figures are only in these notes, as calculated, and aren't given as values. The non-polar structure that was found is so distant that, without a firm path to it, it says little of the polar well.", "No polarisation or barrier is given. The reference is a non-polar structure halfway to the reversed crystal, but it has no gap, or one under 0.15 eV, in r²SCAN (whose gaps are usually too narrow). Each atom is taken straight to a nearby place of its kind in the reversed copy, so routes on which a group turns far, and most on which layers slide, aren't tried.", "Relaxed with its symmetry held, the reference has space group P-1, and came out 334 meV per atom above the crystal.", "With its own axes and origin, it has a = 4.135 Å, b = 4.232 Å, c = 6.268 Å, alpha = 91.62°, beta = 90.1° and gamma = 110.69°, with Y at 1a (0, 0, 0), Cu at 1f (0.5, 0, 0.5), Zn at 1g (0, 0.5, 0.5) and P at 2i (0.364, 0.6478, 0.2203).", "The reference lies so high that it says little of how firmly the crystal is polar, and no depth is given for the polar well.", "The search found only far references, which take a large shear, or a shift of over 1.2 Å for some atom or 0.56 Å as a root mean square. A real crystal may well not switch by so long a route.", "The remaining notes are on the crystal's structure and ground state.", "In r²SCAN, a gap as narrow as this crystal's is often half the real one, or less."]}, "run_times": {"this_property": ["The learned potential PET-OMat, screening of polarisation-switching paths (5 atoms, 3 paths): 11 s on 4 vCPUs (Intel Xeon).", "r²SCAN relaxation, 2 runs (5 atoms): 7 s (378 k-points, 3 steps) and 15 s (256 k-points, 10 steps) on 16 vCPUs (AMD EPYC).", "r²SCAN single point (5 atoms, 864 k-points): 12 s on 16 vCPUs (AMD EPYC).", "Together these used 9.8 vCPU-minutes."]}}